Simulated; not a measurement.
{"formula": "HgCd2S3", "space_group": "Cmc2_1", "property": "point defect", "of": {"defect": "S on Hg's site"}, "method": {"name": "r²SCAN+rVV10 supercell at one k-point, searched from several starting structures in PBEsol, corrected for its size, and set against HSE06's band edges", "program": "VASP 6.6.1, with our DFT code for the band edges and the permittivity, and pydefect 0.10.1 for the correction"}, "notes": ["Charges from +4 to −2 were calculated, in a supercell of 48 atoms whose images lie 9.9 Å apart. There, at one mean-value k-point, away from Γ, VASP relaxed 27 defect structures with PBEsol, and then, with r²SCAN+rVV10, the best at each charge that the defect held. A relaxation stops, often at its first step in the second functional, once it is predicted to gain under 4 meV more in the first or 8 meV in the second, and that gain is counted. One that runs out of steps may have up to 50 meV left. The size correction (after Kumagai and Oba) uses a static permittivity of 11.0 to 12.2 by axis.", "The remaining notes are on the crystal's structure and ground state.", "Without spin–orbit coupling, a narrow gap in r²SCAN+rVV10 of a compound of Sb, Te, Hg or Tl can be too wide as well as too narrow."], "caution": "Some of these results are doubtful; see the notes after them.", "structure": {"cell": {"a": 12.447, "b": 7.189, "c": 6.767}, "sites": [["Hg", "4a", 0, 0.1678, 0], ["Cd", "8b", 0.1669, 0.3331, 0.4997], ["S", "4a", 0, 0.1683, 0.6216], ["S", "8b", 0.1679, 0.3351, 0.125]], "relaxed_in": "r²SCAN+rVV10", "starting_structure": "a calculated one from the Alexandria database"}, "values": {"host_band_gap_eV": 1.61, "stable_charges": [2, 1, 0, -2], "further_charges_may_be_stable": true, "transition_levels": [{"charges": "+2/+1", "above_valence_band_eV": 0.15, "below_conduction_band_eV": 1.46}, {"charges": "+1/0", "above_valence_band_eV": 0.65, "below_conduction_band_eV": 0.96}, {"charges": "0/-2", "above_valence_band_eV": 1.46, "below_conduction_band_eV": 0.15}], "formation_energy_with_fermi_level_at_valence_band_top_eV": {"+2": 1.03, "+1": 1.18, "0": 1.83, "-1": 3.31, "-2": 4.76}, "formation_energy_with_fermi_level_in_mid_gap_eV": 1.83, "growth_for_these_energies": {"favours_the_defect": "most", "chemical_potentials_from_elements_at_0_K_eV": {"S": 0.0, "Hg": -0.48}, "in_equilibrium_with": ["the phases into which the crystal would decompose, in its place", "elemental S", "solid HgS from the Materials Project"]}, "opposite_growth": {"chemical_potentials_from_elements_at_0_K_eV": {"S": -0.48, "Hg": 0.0}, "in_equilibrium_with": ["the phases into which the crystal would decompose, in its place", "elemental Hg", "solid HgS from the Materials Project"], "adds_to_formation_energy_eV": 0.97}, "unpaired_electrons": {"+2": 0, "+1": 1, "0": 0, "-2": 0}, "capture_of_a_carrier": {"charge_before": 1, "captures": "electron", "zero_phonon_line_eV": 0.96, "relaxation_energy_eV": 0.48, "mean_phonon_energy_meV": 21, "huang_rhys_factor": null, "classical_barrier_to_nonradiative_capture_eV": 0.12, "emission_peak_if_radiative_eV": 0.48, "emission_width_at_300_K_eV": 0.38}}, "ground_state": {"method": "r²SCAN+rVV10", "program": "our DFT code", "energy_above_hull_meV_per_atom": 17, "magnetic_order": "none"}, "notes_on_the_results": {"notes": ["Aligned by the mean electrostatic potential, HSE06's valence-band top lies 0.36 eV below r²SCAN+rVV10's, and its conduction-band bottom 0.28 eV above r²SCAN+rVV10's, whose gap is 0.98 eV with the supercell's settings. These values leave out spin–orbit coupling, which narrows the ground state's gap by 0.02 eV. Unless it is said below, a deep level stays put while those edges move, so its depth changes by that edge's shift.", "The level (0/−2) takes more than one electron at once, but there the charge −1 lies 0.01 eV higher, so near that a negative U isn't shown.", "At a charge of +2, it has 4 S at 2.01 to 2.72 Å, where Hg had 4 S at 2.56 Å, and lies 0.3 Å off the site. At a charge of +1, with one unpaired electron and 72% of the atoms' spin on three S, it has 2 S at 2.03 to 2.12 Å, where Hg had 4 S at 2.56 Å (of which 2 S are now 2.92 Å away), and lies 0.6 Å off the site. At a charge of 0, it has 3 S at 2.15 to 2.49 Å, where Hg had 4 S at 2.56 Å (of which 1 S is now 3.31 Å away), and lies 0.9 Å off the site. At a charge of −2, it has 1 S at 2.17 Å and 1 Cd at 2.55 Å, where Hg had 4 S at 2.56 Å (of which 3 S are now 2.97 to 3.69 Å away), and lies 1.9 Å off the site, and one S atom has moved 1.3 Å away from the defect's site.", "These energies put the crystal 17 meV per atom above its competing phases of other formulas, which is within the functional's error, so it is taken as level with them, which narrows the chemical potentials' range or fixes them.", "At a charge of +1 the defect can capture an electron from the conduction-band bottom, which frees 0.96 eV. The atoms then move, by 16.9 amu^½ Å in mass-weighted distance, and give 0.48 eV to phonons, so the emission peaks at 0.48 eV. Of that relaxation, 0.12 eV is the correction for the cell's size, mostly for the ions' polarisation beyond it. The motion and its forces are only those within the cell. By the forces that set off that motion, the phonons' mean energy is 21 meV, and so the Huang–Rhys factor is 22. That makes the band 0.24 eV wide at half its height in the cold, and 0.38 eV at 300 K. The two states' parabolas cross 0.12 eV up, which is the classical barrier to capture without light. Any error in HSE06's gap passes into these energies. Stiff modes rule the phonons' mean energy, and far softer ones the atoms' motion, so that Huang–Rhys factor can't be trusted. In our tests in GaN, this method's emission peaks were 0.15 to 0.9 eV too low.", "That near the valence-band top, and at so high a charge, (+2/+1) may not lie in the gap at all, given the error of the correction for the cell's size. That near the conduction-band bottom, and at so high a charge, (0/−2) may not lie in the gap at all, given the error of the correction for the cell's size.", "The level (+2/+1) lies inside r²SCAN's own valence band, and would leave the gap if it moved with that edge to HSE06's. The level (0/−2) lies inside r²SCAN's own conduction band, and would leave the gap if it moved with that edge to HSE06's. Only the nearest neighbours are listed, so longer bonds may be left out."], "on_the_method": {"known_error": "This sort of defect wasn't checked systematically, but donors' levels deeper than 0.1 eV were 0.4 eV from measured ones on average, and anion vacancies' 0.6 eV; formation energies were 0.5 eV off for Schottky and Frenkel pairs, nearly all in halides, and a like calculation of neutral oxygen vacancies was 0.8 eV off."}}, "run_times": {"this_property": ["Our DFT code, r²SCAN single point, 2 runs (12 atoms): 9 s (36 k-points) and 24 s (128 k-points) on 4 vCPUs (AMD EPYC).", "Our DFT code, r²SCAN single point with band energies, 2 runs (12 atoms, 36 k-points): 11 s (bands at 4 k-points) and 29 s (bands at 55 k-points) on 4 vCPUs (AMD EPYC).", "Our DFT code, HSE06 single point (12 atoms, 64 k-points): 2.5 min on 16 vCPUs (Intel Xeon).", "Our DFT code, r²SCAN single point with band energies (12 atoms, 64 k-points, bands at 4 k-points): 25 s on 4 vCPUs (Intel Xeon).", "Our DFT code, r²SCAN DFPT Γ-point phonons, permittivity and Born charges with their ground state (12 atoms, 96 k-points, 336-point k-mesh for the density and further k-points of its own for the field's response): 4.8 min on 16 vCPUs (Intel Xeon).", "pydefect, finite-size charge corrections, 26 runs: 2 to 4 s each on 4 vCPUs, summing to 59 s.", "Its runs, timed or not, include those on the perfect crystal, and any on an element, but not those behind its hull of competing phases."]}}